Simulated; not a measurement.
{"formula": "Pd8Ga2Ge", "space_group": "Immm", "property": "electric field gradients and quadrupole couplings", "method": {"name": "r²SCAN", "program": "our DFT code", "known_error": "In our tests on 74 crystals, 83 quadrupole couplings of various elements lay typically 10% from the measured ones, and within 25% four times in five, though small ones can be far off."}, "notes": ["The gradients are for atoms at rest. Vzz is the tensor's principal value of largest size. A coupling is the size of eQVzz/h, for the isotope's tabulated quadrupole moment Q (Stone, IAEA, INDC(NDS)-0833, 2021). A site's number counts its element's sites in the structure's order."], "caution": "Some of these results are doubtful; see the notes after them.", "structure": {"cell": {"a": 4.101, "b": 7.064, "c": 11.403}, "sites": [["Pd", "4g", 0, 0.3128, 0], ["Pd", "4i", 0, 0, 0.138], ["Pd", "8l", 0, 0.2252, 0.34], ["Ga", "4j", 0.5, 0, 0.3093], ["Ge", "2b", 0, 0.5, 0.5]], "relaxed_in": "r²SCAN", "starting_structure": "a calculated one from the Alexandria database"}, "values": {"sites": {"Pd1": {"Vzz_1e21_V_per_m2": -1.15, "asymmetry": 0.09, "isotope": "105Pd", "quadrupole_coupling_size_MHz": 18.3, "highest_NQR_line_MHz": 5.49}, "Pd2": {"Vzz_1e21_V_per_m2": -5.83, "asymmetry": 0.4, "isotope": "105Pd", "quadrupole_coupling_size_MHz": 93.0, "highest_NQR_line_MHz": 27.1}, "Pd3": {"Vzz_1e21_V_per_m2": 4.37, "asymmetry": 0.78, "isotope": "105Pd", "quadrupole_coupling_size_MHz": 69.7, "highest_NQR_line_MHz": 19.1}, "Ga": {"Vzz_1e21_V_per_m2": -1.13, "asymmetry": 0.14, "Vzz_axis": "along b", "isotope": "69Ga", "quadrupole_coupling_size_MHz": 4.67, "highest_NQR_line_MHz": 2.34}, "Ge": {"Vzz_1e21_V_per_m2": 2.71, "asymmetry": 0.21, "isotope": "73Ge", "quadrupole_coupling_size_MHz": 12.8, "highest_NQR_line_MHz": 2.13}}}, "ground_state": {"method": "r²SCAN", "program": "our DFT code", "energy_above_hull_meV_per_atom": 57, "magnetic_order": "none"}, "notes_on_the_results": {"notes": ["At Ga, a coarser mesh of k-points changes the gradient by 9%.", "By Löwdin's projections, Ga's p orbital along the axis of Vzz holds 0.76 electrons, and the two across it 0.72 each on average. These counts move charge from anions to cations, so they compare only between sites with like neighbours, and to about 0.03 electron. In our tests an imbalance of under 0.2 electron followed the gradient poorly.", "The gradient at Pd1, Pd2 and Pd3 is what is left of large parts that cancel. In our repeats of gradients over 0.3 × 10²¹ V/m² that passed our other checks, our DFT code's and VASP's sizes differed by over a quarter at 3 of 36 sites of Pd and 12 of 55 of Pt.", "At Pd1, Pd2, Pd3 and Ge, a coarser mesh of k-points may change the gradient by up to a quarter, or by 0.04 × 10²¹ V/m² where it is small.", "The remaining notes are on the crystal's structure and ground state.", "Another structure of this formula, one from Alexandria in space group C2/m, lies 25 meV per atom below the crystal."]}, "run_times": {"this_property": ["Our DFT code, r²SCAN single point with electric field gradients (11 atoms, 1,152 k-points): 24 s on 16 vCPUs (Intel Xeon).", "Our DFT code, r²SCAN single point with electric field gradients (11 atoms, 540 k-points): 53 s on 4 vCPUs (Intel Xeon).", "Our DFT code, r²SCAN single point (11 atoms, 540 k-points): 83 s on 4 vCPUs (Intel Xeon).", "Together these used 15 vCPU-minutes."]}}